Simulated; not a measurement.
{"fragment": "cyclo[CH2CH2CH2CHCH]", "formula": "C5H8", "face": "Ir(111)", "about": "Part of a network of reactions for the thermal atomic layer deposition of Ir on itself. The slab was cut from the crystal at rev-vdW-DF2's lattice (a = 3.859 Å), and is 11.1 Å thick, with its lowest 67% of atoms held. In rev-vdW-DF2's tests of this slab with Cl, CO and an adatom, a finer k-mesh than the energies' moved an energy of adsorption by up to 0.02 eV (1.0%), a wider cell (where the site was the same) by 0.05 eV (2.3%), and more held layers by 0.06 eV (2.9%), where the percentages are of those energies' mean size.", "method": "Plane-wave PAW DFT. rev-vdW-DF2 made the structures and vibrations, from starts that learned potentials proposed, and r²SCAN+rVV10, optB88-vdW and RPBE are single points on those structures. optB88-vdW is close kin to rev-vdW-DF2, so their agreement shows little, and RPBE has no dispersion, so it binds large fragments too weakly. A star marks what is adsorbed. Each fragment is alone in its cell on a clean face, where a film that grows is crowded and rough. Energies are electronic, with no zero-point energy unless they say so. The slab is Ir96, with its lowest 64 atoms held, in a cell of 1.03 nm² by 30 Å, with a dipole correction. Its k-mesh is 2×2 shifted for structures and 3×3 shifted for energies, which are extrapolated from a Gaussian smearing of 0.2 eV. Each energy had a search for lower electronic states. rev-vdW-DF2's also tested for a magnet, and the other methods have spin only where it found one. Free molecules and solids were relaxed in rev-vdW-DF2 too, in cells and meshes of their own, and each method has one cutoff for them and the slab. Atoms count as bonded within 1.22 times the sum of their covalent radii plus 0.1 Å, and hollows of different stacking aren't told apart. Wavenumbers are with the slab held still, so by the reduced mass the stretch of a bond to one of its atoms is too low, by up to about half where that atom is much the lighter.", "search": "The learned potential PET-MAD relaxed 112 starts, which were made by docking it at random sites. It then tried 96 changes to the lowest. Another learned potential relaxed 144 more starts. DFT relaxed 3 of the proposed structures.", "known_errors": ["Against 9 binding energies of H, O and small molecules on Ru, Rh and Ir, derived from measurements, the mean absolute error was 0.33 eV (29% of the mean size) in rev-vdW-DF2, 0.49 (43%) in r²SCAN+rVV10, 0.33 (29%) in optB88-vdW and 0.29 (25%) in RPBE. In rev-vdW-DF2, all of them were too strong. RPBE's error is mostly that of NH₃ and two alkanes, which it binds too weakly or not at all. In rev-vdW-DF2, 7 differences between them of over 0.2 eV (0.61 on average) were 25% off, and 100% had the right sign. So rev-vdW-DF2 missed our pass mark (0.2 eV and 25%, with differences under 50% off and 85% right in sign). Trends between faces are barely tested. No measured case had a halogen, a precursor or a large ligand, or was on Mo or a compound.", "A random 75 early fragments were searched again, about three times as hard and from another seed. In rev-vdW-DF2 that found a state over 0.1 eV lower (3% of a mean formation energy) in 6 of them, by at most 0.8 eV. The larger ones among them had had about 50 to 65 starts on PET-MAD, where later ones have 112."], "adsorption_energy_eV": {"reaction": "cyclo[CH2CH2CH2CHCH](g) → cyclo[CH2CH2CH2CHCH]*", "rev-vdW-DF2": -1.55, "r²SCAN+rVV10": -1.84, "optB88-vdW": -1.52, "RPBE": -0.18, "range": "1.66 eV, 130% of their mean size (0.32 eV without RPBE)", "signs": "agree"}, "formation_energy_eV": {"reaction": "5 CH4(g) → cyclo[CH2CH2CH2CHCH]* + 6 H2(g)", "rev-vdW-DF2": 3.26, "r²SCAN+rVV10": 3.59, "optB88-vdW": 3.28, "RPBE": 5.19, "range": "1.93 eV, 50% of their mean size (0.33 eV without RPBE)", "signs": "agree"}, "desorption": {"about": "Whole, by detailed balance with an ideal gas, assuming that every collision sticks with no barrier, on 15 sites a nm². It may react sooner. The adsorbate's atoms vibrate harmonically on a rigid slab, with imaginary modes and those under 50 cm⁻¹ raised to that, which understates the entropy of what is loosely bound.", "°C": [200, 300, 400], "rev-vdW-DF2_zero_point_change_on_adsorbing_eV": -0.01, "free_energy_of_adsorption_at_10_Pa_eV": {"rev-vdW-DF2": [-0.19, 0.1, 0.38], "r²SCAN+rVV10": [-0.48, -0.19, 0.09], "optB88-vdW": [-0.16, 0.13, 0.41]}, "log10_rate_constant_per_s": {"rev-vdW-DF2": [2.0, 4.8, 6.7], "r²SCAN+rVV10": [-1.1, 2.2, 4.6], "optB88-vdW": [2.3, 5.1, 7.0], "range": [3.4, 2.9, 2.4]}, "unbound_at_this_structure_or_too_weakly_bound_for_a_rate_in": ["RPBE"]}, "in_rev-vdW-DF2": {"bonded": "C to 1 Ir (×2)", "bonds_to_the_slab_Å": {"C1–Ir(s)": [2.16], "C3–Ir(s)": [2.16]}, "own_bonds_Å": {"C1–C3": 1.52, "C3–C5": 1.54, "C5–C8": 1.52, "C1–C11": 1.54, "C8–C11": 1.52}, "bader_charge_e": -0.05, "bader_charges_e": {"C1": -0.1, "C3": -0.1, "C5": 0.04, "C8": 0.02, "C11": 0.04}, "work_function_eV": {"clean": 5.75, "with_it": 4.89}, "d_band_centre_of_the_bonded_atoms_when_clean_eV": -2.13, "largest_move_of_a_slab_atom_Å": 0.12, "wavenumbers_cm-1": "84 97 127 189 238 314 407 515 541 678 815 820 838 886 899 943 974 978 1022 1042 1086 1122 1171 1180 1208 1244 1274 1285 1382 1403 1418 2505 2892 2894 2955 2957 2957 2972 2989", "poses_and_their_eV_above_it_on_the_structures_mesh": [["C to 1 Ir (×2)", 0.0], ["C to 1 Ir (×2)", 0.06], ["C to 1 Ir (×2)", 0.14]], "structure_Å": "C1 0.00 0.00 2.19; H2 0.61 -0.86 2.50; C3 0.76 1.31 2.19; H4 1.81 1.22 2.50; C5 -0.05 2.29 3.05; H6 0.36 2.26 4.08; H7 0.01 3.34 2.72; C8 -1.46 1.72 3.04; H9 -1.99 2.02 2.09; H10 -2.12 2.10 3.84; C11 -1.25 0.21 3.05; H12 -2.13 -0.36 2.72; H13 -1.02 -0.12 4.08; Ir(s) -0.39 -0.46 0.12; Ir(s) 0.96 1.89 0.12"}, "run_times": ["a search for a fragment's poses with the learned potential PET-MAD (109 atoms): 667 s on 16 vCPUs (AMD EPYC).", "relaxations with a learned potential, and not DFT (109 atoms): 18 s on one shared H100.", "rev-vdW-DF2 relaxation of a slab, 4 runs (96 to 109 atoms): 58 to 245 s each on 16 vCPUs (AMD EPYC).", "rev-vdW-DF2 single point on a slab, with a search for lower electronic states, 3 runs (96 to 109 atoms): 37 to 726 s each on 16 vCPUs (AMD EPYC).", "r²SCAN+rVV10 single point on a slab, with a search for lower electronic states, 2 runs (96 to 109 atoms): 259 to 276 s each on 16 vCPUs (AMD EPYC).", "optB88-vdW single point on a slab, with a search for lower electronic states, 2 runs (96 to 109 atoms): 70 to 105 s each on 16 vCPUs (AMD EPYC).", "RPBE single point on a slab, with a search for lower electronic states, 2 runs (96 to 109 atoms): 52 to 119 s each on 16 vCPUs (AMD EPYC).", "rev-vdW-DF2 force constants of an adsorbate by finite differences in the DFT code, 3 runs (109 atoms): 743 to 1,174 s each on 16 vCPUs (AMD EPYC)."]}